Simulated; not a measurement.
{"formula": "Ba2BiAlS5", "space_group": "Cmc2_1", "property": "surface energy and band edges", "of": {"face": "(0 1 0)", "termination": "S, with S at 0.60 Å beneath it as cut"}, "method": {"name": "r²SCAN+rVV10 on a slab, with HSE06 for the band edges that are marked so", "program": "dft", "known_error": "In our tests on ten faces, ionisation energies were on average 0.4 eV off in HSE06 and 0.8 in r²SCAN, and up to 1.1 and 1.7 too low (MgO), and seven faces' affinities 0.3 and 0.4 eV off on average, and up to 0.9 and 1.2; the surface energy is untested."}, "notes": ["The band edges are the crystal's own, and leave out the face's states in the gap.", "The cut isn't flat, but goes round some atoms.", "The cut breaks 15.0 Ba–S (3.12 to 3.65 Å) bonds per nm², for the two new faces together.", "The slab is bare and stoichiometric. A learned potential (PET-OMat) chose its cut and starting positions, from which r²SCAN+rVV10 relaxed it, with its middle held. A reconstruction may have been missed.", "The remaining notes are on the crystal's structure and ground state.", "Without spin–orbit coupling, the gap in r²SCAN+rVV10 of a compound of Pb, Bi or Po can be far wider than the real one, as it is in PbTe and Bi₂Te₃.", "With spin–orbit coupling a gap in r²SCAN+rVV10 is usually too narrow, so it needn't be nearer the real one than the gap without."], "caution": "Some of these results are doubtful; see the notes after them.", "structure": {"cell": {"a": 4.065, "b": 17.929, "c": 13.096}, "sites": [["Ba", "4a", 0, 0.1133, 0], ["Ba", "4a", 0, 0.1317, 0.3543], ["Bi", "4a", 0, 0.2027, 0.651], ["Al", "4a", 0, 0.4491, 0.2654], ["S", "4a", 0, 0.0264, 0.6791], ["S", "4a", 0, 0.2903, 0.0091], ["S", "4a", 0, 0.3255, 0.3072], ["S", "4a", 0, 0.346, 0.6748], ["S", "4a", 0, 0.4928, 0.9143]], "relaxed_in": "r²SCAN+rVV10", "starting_structure": "a calculated one from the Alexandria database", "slab": {"atoms": 54, "thickness_A": 26.9, "surface_cell": {"a": 4.07, "b": 13.1, "gamma": 90.0}}}, "values": {"surface_energy_J_per_m2": 0.7, "ionisation_energy_eV": 6.38, "electron_affinity_eV": 4.01, "ionisation_energy_hse06_eV": 6.64, "electron_affinity_hse06_eV": 3.87, "gap_at_face_eV": 1.69, "filled_surface_states_above_valence_top_eV": 0.53, "empty_surface_states_below_conduction_bottom_eV": 0.16, "tensile_surface_stress_averaged_over_directions_N_per_m": -0.3, "outer_atoms_move_out_from_slab_middle_A": {"S": -0.11}}, "ground_state": {"method": "r²SCAN+rVV10", "program": "dft", "energy_above_hull_meV_per_atom": 33, "magnetic_order": "none"}, "notes_on_the_results": {"notes": ["The surface stress isn't converged with thickness: a thinner slab gives -0.1 N/m.", "The values leave out spin–orbit coupling, which takes the crystal's gap from 2.38 to 1.92 eV, and can move both band edges.", "Another cut of this face gives 0.64 J/m².", "The remaining notes are on the crystal's structure and ground state.", "The crystal lies 33 meV per atom above another structure of this formula, one built by analogy with a form of Ba₂BiGaS₅, in space group Pnma."]}, "run_times": {"this_property": ["The learned potential PET-OMat, first guess at the structure, which DFT may not use (18 atoms): 13 s on 4 vCPUs (AMD EPYC).", "The learned potential PET-OMat, screening and relaxations of candidate slabs, 4 runs (at most 128 atoms): from 55 s (1 face) to 5.9 min (13 faces) on 16 vCPUs (AMD EPYC), summing to 9.5 min.", "r²SCAN+rVV10 relaxation in a fixed cell, 8 runs (cell with vacuum): from 54 s (36 atoms, 8 k-points, 8 steps) to 3.2 min (162 atoms, 2 k-points, 7 steps) on 16 vCPUs (Intel Xeon), summing to 16 min.", "r²SCAN+rVV10 single point, 15 runs: from 16 s (72 atoms, 2 k-points, cell with vacuum) to 4.1 min (162 atoms, 4 k-points, cell with vacuum) on 16 vCPUs, summing to 22 min.", "r²SCAN+rVV10 single point, 6 runs: from 19 s (36 atoms, 3 k-points, cell with vacuum) to 36 s (18 atoms, 48 k-points) on 4 vCPUs (Intel Xeon), summing to 3.0 min.", "r²SCAN+rVV10 single point with band energies, 4 runs (cell with vacuum): from 2.4 min (54 atoms, 10 k-points, bands at 21 k-points) to 14 min (162 atoms, 4 k-points, bands at 12 k-points) on 16 vCPUs (Intel Xeon), summing to 26 min.", "r²SCAN+rVV10 single point with band energies, 2 runs (18 atoms, 20 k-points, bands at 1 k-point): 23 to 24 s each on 4 vCPUs (Intel Xeon).", "HSE06 single point with band energies (18 atoms, 20 k-points, bands at 3 k-points): 42 s on 16 vCPUs (Intel Xeon).", "HSE06 single point, 4 runs (cell with vacuum): from 70 s (36 atoms, 3 k-points) to 3.0 min (108 atoms, 1 k-point) on 16 vCPUs (Intel Xeon), summing to 8.6 min.", "Together these used 22 vCPU-hours.", "These runs were for 6 cuts of its faces together."]}}